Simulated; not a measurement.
{"formula": "LiUO2(AsO4)", "space_group": "P-1", "property": "spin–orbit splittings at the band edges", "method": {"name": "r²SCAN with spin–orbit coupling", "program": "dft", "known_error": "In our tests on 11 semiconductors with no atom heavier than tellurium, r²SCAN's split-off energies were typically 5% under the measured ones (in Carrier and Wei, arXiv:cond-mat/0403409), while its gaps are usually too narrow, and its spin splittings have had only one test against measurement (Sakano et al., arXiv:1205.3005)."}, "notes": ["The bands, and so the gap, were made self-consistent with spin–orbit coupling, with no atom moved.", "The crystal has an inversion, which with time reversal keeps every level twofold, so no band's spins are split.", "Coordinates of k are in the reciprocal axes of the conventional cell.", "The remaining notes are on the crystal's structure and ground state.", "Where empty 5f levels set the gap, that in r²SCAN can be far narrower than a hybrid functional's, and we haven't tested it against measurement.", "With spin–orbit coupling a gap in r²SCAN is usually too narrow, so it needn't be nearer the real one than the gap without."], "structure": {"cell": {"a": 5.044, "b": 5.338, "c": 10.11, "alpha": 89.42, "beta": 97.24, "gamma": 104.84}, "sites": [["Li", "2i", 0.0464, 0.4383, 0.7708], ["U", "1a", 0, 0, 0], ["U", "1h", 0.5, 0.5, 0.5], ["As", "2i", 0.4141, 0.0161, 0.7418], ["O", "2i", 0.1803, 0.4964, 0.3972], ["O", "2i", 0.189, 0.8284, 0.8364], ["O", "2i", 0.2302, 0.308, 0.9747], ["O", "2i", 0.2755, 0.8594, 0.1661], ["O", "2i", 0.286, 0.257, 0.6729], ["O", "2i", 0.4587, 0.8285, 0.6195]], "relaxed_in": "r²SCAN", "starting_structure": "a calculated one from the Materials Project"}, "values": {"r²SCAN_gap_without_the_coupling_eV": 2.66, "r²SCAN_gap_with_the_coupling_eV": 2.43, "valence_top_at": "zone-boundary point k = (0.5, −0.5, 0)", "conduction_bottom_at": "zone-boundary point k = (0, 0.5, −0.5)", "valence_spin_splitting_meV": 0, "valence_spin_splitting_coefficient_α_eV_Å": 0, "conduction_spin_splitting_meV": 0, "conduction_spin_splitting_coefficient_α_eV_Å": 0}, "ground_state": {"method": "r²SCAN", "program": "dft", "energy_above_hull_meV_per_atom": 0, "magnetic_order": "none"}, "notes_on_the_results": {"notes": ["Without the coupling, the valence edge at the zone-boundary point k = (0.5, −0.5, 0) has three levels within 396 meV. With it, the second pair of levels there lies 271 meV lower than the first, and the third 510 meV lower. The closest fit to one threefold level has a split-off energy of 276 meV. That doesn't count as a value, since levels so far apart may be unrelated, and fit by chance.", "Without the coupling, the conduction edge isn't a threefold level that lies clear of the other bands, so it gets no split-off energy."]}, "run_times": {"this_property": ["r²SCAN+SOC single point with band energies (18 atoms, 40 k-points, with a search for the band edges over many further k-points): 6.2 min on 16 vCPUs (AMD EPYC)."]}}